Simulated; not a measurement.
{"formula": "CaLaRh", "space_group": "P3m1", "property": "electric field gradients and quadrupole couplings", "method": {"name": "r²SCAN+rVV10", "program": "dft", "known_error": "In our tests on 74 crystals, 83 quadrupole couplings of various elements lay typically 10% from the measured ones, and within 25% four times in five, though small ones can be far off."}, "notes": ["The gradients are for atoms at rest. Vzz is the tensor's principal value of largest size. A coupling is the size of eQVzz/h, for the isotope's tabulated quadrupole moment Q (Stone, IAEA, INDC(NDS)-0833, 2021)."], "caution": "Some of these results are doubtful; see the notes after them.", "values": {"sites": {"Ca": {"Vzz_1e21_V_per_m2": 0.11, "asymmetry": 0.0, "isotope": "43Ca", "quadrupole_coupling_size_MHz": 0.112, "highest_NQR_line_MHz": 0.024}, "La": {"Vzz_1e21_V_per_m2": -0.38, "asymmetry": 0.0, "Vzz_axis": "along c", "isotope": "139La", "quadrupole_coupling_size_MHz": 1.87, "highest_NQR_line_MHz": 0.402}, "Rh": {"Vzz_1e21_V_per_m2": -0.57, "asymmetry": 0.0}}}, "structure": {"cell": {"a": 4.069, "c": 6.65}, "sites": [["Ca", "1a", 0, 0, 0], ["La", "1b", "1/3", "2/3", 0.4699], ["Rh", "1c", "2/3", "1/3", 0.2572]], "relaxed_in": "r²SCAN+rVV10", "starting_structure": "a calculated one from the Alexandria database"}, "ground_state": {"method": "r²SCAN+rVV10", "program": "dft", "energy_above_hull_meV_per_atom": 108, "magnetic_order": "none"}, "notes_on_the_results": {"notes": ["At Ca and Rh, a coarser mesh of k-points may change the gradient by up to a quarter, or by 0.04 × 10²¹ V/m² where it is small.", "The remaining notes are on the crystal's structure and ground state.", "Another structure of this formula, one built by analogy with a form of LaMgRh, in space group Pnma, lies 31 meV per atom below the crystal."]}, "run_times": {"this_property": ["r²SCAN+rVV10 single point with electric field gradients, 2 runs (3 atoms): 7 s (5,200 k-points) and 21 s (12,150 k-points) on 16 vCPUs."]}}